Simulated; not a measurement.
{"formula": "BaPdO3", "space_group": "P6_3mc", "property": "piezoelectric response", "method": {"name": "r²SCAN, from the Berry phases and stresses of strained cells, the Born charges and the vibrations at Γ, at 0 K", "program": "dft", "known_error": "In our tests of r²SCAN on three crystals like wurtzite, d₃₃ was 2 to 20% from the measured one, and a soft crystal's coefficients, or those whose electrons' and atoms' parts largely cancel, can be much further off."}, "notes": ["The coefficients are the independent ones of one domain, in Voigt's notation, with x along a and y in the plane of a and b. e is for a held strain, and d for a free crystal. Both change sign in the inverted crystal.", "The remaining notes are on the crystal's structure and ground state.", "In our tests on compounds of Rh, Ir, Pd, Pt or Au with oxygen or a halogen, the gap in r²SCAN was typically 30 to 50% narrower than HSE06's, which may itself be too wide."], "caution": "The crystal's structure or ground state is in some doubt; see the notes after the results.", "values": {"largest_longitudinal_e_C_per_m2": 1.98, "largest_longitudinal_d_pC_per_N": 15.2, "largest_shear_d_pC_per_N": 29.3, "size_of_hydrostatic_d_pC_per_N": 18.0, "largest_longitudinal_g_mV_m_per_N": 100, "largest_thickness_coupling_k2_percent": 9.9, "largest_shear_thickness_coupling_k2_percent": 6.8, "largest_clamped_film_e31f_C_per_m2": 0.74, "largest_harvesting_figure_GPa": 2.7, "e_C_per_m2": {"e15": 0.27, "e31": 1.0, "e33": 1.98}, "d_pC_per_N": {"d15": 29.3, "d31": 4.6, "d33": 8.9}, "elastic_constants_GPa": {"C11": 125, "C12": 44.0, "C13": 25.4, "C33": 196, "C44": 9.2}}, "structure": {"cell": {"a": 5.72, "c": 5.326}, "sites": [["Ba", "2b", "1/3", "2/3", 0], ["Pd", "2a", 0, 0, 0.1528], ["O", "6c", 0.1525, 0.8475, 0.401]], "relaxed_in": "r²SCAN", "starting_structure": "a calculated one from the Open Quantum Materials Database"}, "ground_state": {"method": "r²SCAN", "program": "dft", "energy_above_hull_meV_per_atom": 16, "magnetic_order": "none"}, "notes_on_the_results": {"notes": ["The longitudinal e is largest in size along c, at +1.98 C/m². Of that, −0.10 comes from the electrons with the atoms held, and +2.08 from the atoms' shifts, to which the vibration at 74 cm⁻¹ (53% Ba, 34% Pd and 13% O, by kinetic energy) gives +1.78.", "A plate's most nearly longitudinal thickness vibration has a coupling k² of up to 9.9%, with the plate's normal along c. Along it, the static permittivity with the cell held is 20.5, and the stiffness against stretching is 196 GPa. A shear thickness vibration's k² is up to 6.8%, with the normal along any direction normal to c. Its motion is along (x, y, z) = (0.00, 0.00, 1.00) if the normal lies along x, with an e of 0.27 C/m² in size and a stiffness at zero field of 9.2 GPa. The static permittivity along that normal is 12.2.", "In a film that its substrate holds in the plane, the transverse coefficient e₃₁,f, which is the charge on its faces for a stretch in the plane, is up to 0.74 C/m² in size, with the film's normal along c. With that normal, e₃₁,f is +0.74 C/m² for any stretch in the plane. Of the +0.74, +0.10 comes from the electrons with the atoms held, and +0.64 from the atoms' shifts, which follow the vibration at 74 cm⁻¹ (53% Ba, 34% Pd and 13% O, by kinetic energy). The harvesting figure e₃₁,f²/ε is up to 2.7 GPa, with the normal along c, where the film's relative permittivity is 22.8.", "In size, the largest longitudinal d is 15.2 pC/N, along any direction 48° from c. The largest voltage coefficient g of a plate with electrodes on its faces, which is d over the free crystal's permittivity, both along its normal, is 100 mV m/N, along any direction 56° from c. The largest shear coefficient of any cut is 29.3 pC/N in size, with the field along any direction normal to c, and the shear in a plane that contains the field. The hydrostatic coefficient, which is the polarisation that an equal pressure on all sides gives, is 18.0 pC/N in size. For a field along the polar axis, in whichever sense gives the larger result, the least of the three principal strain coefficients is 4.6 pC/N, so the crystal swells in every direction.", "The remaining notes are on the crystal's structure and ground state.", "The crystal lies 16 meV per atom above another structure of this formula, one built by analogy with a form of BaMnO₃, in space group P6_3cm."]}, "run_times": {"this_property": ["r²SCAN DFPT Γ-point phonons, permittivity and Born charges with their ground state (10 atoms, 5×5×5 k-mesh, further k-points of its own for the field's response): 28 s on 16 vCPUs (Intel Xeon).", "r²SCAN single point with Berry-phase polarisation, 5 runs (10 atoms, 5×5×5 k-mesh): 7 to 20 s each on 4 vCPUs (Intel Xeon), summing to 65 s.", "Together these used 12 vCPU-minutes."]}}